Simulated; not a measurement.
{"step": "O–H → H on another O, sought towards the channel's middle, in a cell of charge +1", "site": "one of the stack's own O atoms", "place": "3.3 Å into the amorphous InGaZnO₄ from interface 1, amorphous InGaZnO₄ under amorphous SiO₂", "stack": "amorphous SiO₂ on amorphous InGaZnO₄", "series": ["a proton's hop in amorphous InGaZnO₄, towards the channel's middle, in a stack of amorphous SiO₂ on amorphous InGaZnO₄, by its depth at interface 1, amorphous InGaZnO₄ under amorphous SiO₂"], "model": "The clean cell has 245 atoms and is 11.0 × 11.0 Å in the plane. It repeats 14 Å of amorphous InGaZnO₄ and 12 Å of amorphous SiO₂, with no vacuum. The periodic stack has 14 Å of amorphous InGaZnO₄ and 12 Å of amorphous SiO₂, with two abrupt interfaces and no hydrogen. Both glasses were melted and quenched together, with walls to keep their cations from mixing, on the learned potential NEP89, and then annealed on the learned potential PET-MAD, while a restraint kept the layers from polarising along the normal. This one was chosen from 8 that r²SCAN relaxed, by their energies, gaps, built-in fields and odd coordinations. r²SCAN aged it by keeping whichever of 644 local disturbances lowered it, and relaxed its atoms and its period at a fixed area. The disorder of so small a cell leaves a built-in field of about 0.6 V/nm in the amorphous SiO₂, in r²SCAN. It is one model of many possible local structures.", "method": "Plane-wave PAW DFT in our DFT code, with waves that fade out about a cutoff of 510 eV and end at 561, the one k-point (¼, ¼, ¼) and 0.01 eV of Gaussian smearing. A model of springs sketched routes for this step, with its possible partners and the sides from which they meet. A learned potential followed those, and proposed 3 routes. The meta-GGA r²SCAN took a single point at each one's top, and relaxed the ends of the lowest 2, with all atoms free in a fixed lattice. It ran a climbing-image nudged elastic band of five inner images on 2 of them, and the one with about the lowest top is given, with a preference for the named bonds and for low ends. The screened hybrid HSE06 then relaxed that route's ends and band again. The values in the double range-separated hybrid HISS are single points on HSE06's structures. A charge's periodic images are removed by this study's own solution of Komsa and Pasquarello's model for layered dielectrics. A band edge is the bulk's in the same functional, lined up by the potential in its layer. Every functional's start, top and end were solved with a search for lower electronic states. This is one step at one site of one model, and another mechanism can be lower. The energies have no vibrations, tunnelling or temperature.", "known_errors": "Against 10 measured activation energies of H₂'s reaction with dangling bonds and of the H's loss, with zero-point terms, HSE06 was 0.35 eV off on average (16% of their size). That missed our marks, but beat predicting no change between like cases. The others' mean misses were: HISS 0.36 eV (17%), r²SCAN 0.39 eV (18%). At the Si and Ge of a channel, its barriers counted from H₂ in the gas were on average 0.33 eV too low (21%), and its energies to free an H atom 0.48 eV too high (18%). Some of the measured barriers count from H₂ dissolved in the oxide, which could move that first error by 0.1 eV (6%) either way. Those are all in Si, SiGe, SiC or SiO₂, and no other material's, passivant's or step's energy was checked. In 162 cases drawn at random, a wider search from another seed found a top over 0.1 eV lower in r²SCAN for 11, by up to 1.05 eV (65% of its barrier). In 124 cases, VASP's r²SCAN barrier on the same structures differed by 0.01 eV on average (0.9%).", "notes": ["In HSE06 an atom over 5 Å away moves by over 0.4 Å between the ends, so the energies may include a change in the stack itself.", "In r²SCAN another route's end, with the products placed otherwise, lies 0.15 eV under this one's, so the barrier from there is that much higher.", "The two paths differ in whether Ga13–O100, In22–O220, In28–O212 and In28–O223 change, so some of the functionals' spread may come from that."], "conventions": "The reaction energy is the end's less the start's. Each is this route's own local minimum, with the reactants or the products side by side, and their lowest form can lie well under it. Atoms keep their numbers in the clean stack, but for added ones and the site's own H, which follow those, and z runs across the layers. Each near atom is given in one periodic image, so a bond may cross the cell's edge. An IAO charge is an atom's charge in our DFT code's intrinsic atomic orbitals. This thin cell's gap is wider than the bulk's, so it can hold a carrier on atoms that it would leave in a thick layer.", "bonds_in_HSE06": {"broken": ["Ga13–O100", "In22–O220", "In28–O212", "O178–H246"], "formed": ["In28–O223", "O100–H246"]}, "barrier_eV": {"HSE06": 0.34, "HISS": 0.28, "r²SCAN": 0.42}, "reverse_barrier_eV": {"HSE06": 0.46, "HISS": 0.57, "r²SCAN": 0.4}, "reaction_energy_eV": {"HSE06": -0.12, "HISS": -0.29, "r²SCAN": 0.02}, "agreement_of_the_functionals": {"spread_of_the_barrier": "0.14 eV, or 41% of HSE06's barrier", "all_give_the_reaction_energy_one_sign": false}, "paths": {"HSE06": {"distance_along_it_angstrom": [0.0, 0.5, 0.99, 1.65, 2.15, 2.65, 3.25], "uncorrected_energy_eV": [0.0, 0.02, 0.0, 0.11, 0.35, -0.03, -0.11], "lengths_angstrom": {"Ga13–O100": [2.05, 2.06, 2.06, 2.44, 2.78, 2.75, 2.54], "In22–O220": [2.42, 2.46, 2.47, 2.51, 2.53, 2.58, 2.82], "In28–O212": [2.29, 2.57, 2.93, 3.03, 3.06, 3.07, 3.04], "In28–O223": [2.88, 2.51, 2.26, 2.23, 2.22, 2.21, 2.21], "O100–H246": [2.18, 2.2, 2.19, 1.84, 1.29, 0.99, 0.97], "O178–H246": [0.97, 0.97, 0.97, 0.99, 1.2, 1.79, 2.14]}}, "r²SCAN": {"distance_along_it_angstrom": [0.0, 0.34, 0.78, 1.15, 1.48, 1.84, 2.19], "uncorrected_energy_eV": [0.0, 0.02, 0.18, 0.42, 0.18, 0.06, 0.02], "lengths_angstrom": {"O100–H246": [2.2, 2.07, 1.73, 1.28, 1.02, 0.99, 0.98], "O178–H246": [0.98, 0.98, 1.01, 1.23, 1.64, 1.94, 2.17]}}}, "hydrogen's_vibrations_in_r²SCAN": {"moving_atoms_with_all_others_held": ["H246"], "harmonic_modes_per_cm": {"start": [867, 966, 3411], "top": ["1090i", 1363, 1476], "end": [755, 987, 3430]}, "zero_point_energy_to_add_eV": {"barrier": {"H": -0.149, "D": -0.106}, "reverse_barrier": {"H": -0.145, "D": -0.102}, "reaction_energy": {"H": -0.005, "D": -0.003}}}, "rates": {"about": "Estimates as (kT/h) exp(−barrier/kT), with any zero-point term above, and with no entropy or tunnelling. They are for atoms that already lie as at that end, so the supply of a reactant isn't in them. A barrier under 0.15 eV has none, nor has a path with no top between its ends, or an end that is held or that lies over a dip. The isotope ratio is from the harmonic partition functions of the modes above. An error of 0.1 eV is a factor of 18 at 125 °C, and of 6 at 400 °C.", "forward at 125 °C": {"log10_per_second": {"HSE06": 10.5, "r²SCAN": 9.5}, "spread_in_decades": 1.0, "rate_over_that_with_D_for_every_moving_H": 3.9}, "forward at 400 °C": {"log10_per_second": {"HSE06": 11.7, "r²SCAN": 11.1}, "spread_in_decades": 0.6, "rate_over_that_with_D_for_every_moving_H": 2.4}, "reverse at 125 °C": {"log10_per_second": {"HSE06": 8.9, "HISS": 7.5, "r²SCAN": 9.7}, "spread_in_decades": 2.2, "rate_over_that_with_D_for_every_moving_H": 3.8}, "reverse at 400 °C": {"log10_per_second": {"HSE06": 10.8, "HISS": 10.0, "r²SCAN": 11.2}, "spread_in_decades": 1.2, "rate_over_that_with_D_for_every_moving_H": 2.4}}, "electrons_in_HSE06": {"gap of amorphous InGaZnO₄, eV": 2.62, "start": {"iao_charges": {"H246": 0.38, "O100": -0.83, "O178": -0.83}}, "top": {"iao_charges": {"H246": 0.35, "O100": -0.81, "O178": -0.9}}, "end": {"iao_charges": {"H246": 0.38, "O100": -0.73, "O178": -0.99}}}, "ends_in_HSE06": {"start": [{"atom": "H246", "bonds_angstrom": {"O178": 0.973}}, {"atom": "O100", "bonds_angstrom": {"Ga20": 1.839, "Ga2": 2.032, "Ga13": 2.052}, "bond_angles_degrees": [91.1, 98.8, 139.1]}, {"atom": "O178", "bonds_angstrom": {"H246": 0.973, "Zn41": 1.989, "Ga11": 2.031, "In24": 2.214}, "bond_angles_degrees": [99.2, 100.0, 106.1, 107.2, 120.1, 121.6]}], "end": [{"atom": "H246", "bonds_angstrom": {"O100": 0.972}}, {"atom": "O100", "bonds_angstrom": {"H246": 0.972, "Ga20": 1.875, "Ga2": 2.203}, "bond_angles_degrees": [104.8, 105.2, 106.6]}, {"atom": "O178", "bonds_angstrom": {"Ga11": 1.877, "Zn41": 1.894, "In24": 2.097}, "bond_angles_degrees": [101.3, 120.5, 122.9]}]}, "near_atoms_in_HSE06_angstrom": {"start": {"H246": [0.15, 0.18, 0.47], "O178": [-0.28, 0.66, 1.21], "O100": [0.33, -0.9, -1.41], "Ga20": [-1.16, -1.84, -0.86], "O226": [-0.46, -1.96, 1.04], "O108": [-0.74, 1.51, -1.83], "In24": [-1.41, 2.18, 0.07], "Zn41": [-1.25, -0.7, 2.29], "Ga11": [1.14, 1.85, 2.02], "O205": [0.68, 2.74, 0.27], "Zn49": [1.46, -2.26, 1.01], "Zn54": [2.17, 1.75, -0.79], "Ga2": [-0.5, 0.09, -2.98], "O61": [2.66, 1.28, 1.17], "O224": [3.05, 0.07, -1.55], "Ga13": [2.06, -1.22, -2.47], "O85": [-3.07, 0.06, 2.03], "O242": [-1.78, -1.34, -3.05], "O176": [0.83, 0.8, 3.71], "O234": [-0.75, -3.63, -0.95], "O102": [1.13, -0.3, -3.81], "O223": [-1.3, -0.68, 4.17], "In22": [-0.99, 4.0, 3.48], "O220": [-0.77, 5.17, 1.38], "In28": [-2.01, -3.42, 4.71], "O212": [-2.36, 5.32, 4.5]}, "top, those over 0.1 Å from the start": {"H246": [0.0, 0.0, 0.0], "O178": [-0.27, 0.57, 1.02], "O100": [0.06, -0.7, -1.08], "Ga20": [-1.26, -1.9, -0.69], "O226": [-0.53, -2.12, 1.14], "O108": [-0.65, 1.63, -1.88], "Zn41": [-1.26, -0.63, 2.21], "Ga11": [1.08, 1.75, 1.93], "Ga2": [-0.52, 0.1, -2.87], "Ga13": [2.29, -1.23, -2.65], "O176": [0.79, 0.67, 3.66], "O234": [-0.77, -3.59, -1.1], "O102": [1.09, -0.35, -3.72], "O223": [-1.3, -0.81, 4.15], "In22": [-1.0, 3.86, 3.52], "In28": [-1.88, -2.85, 4.83], "O212": [-2.34, 5.16, 4.42]}, "end, those over 0.1 Å from the start": {"H246": [0.29, -0.2, -0.59], "O100": [0.17, -0.89, -1.27], "Ga20": [-1.27, -1.93, -0.66], "O226": [-0.54, -2.08, 1.13], "Zn41": [-1.26, -0.59, 2.25], "Ga11": [1.04, 1.77, 1.96], "Ga2": [-0.57, 0.11, -3.08], "Ga13": [2.27, -1.21, -2.66], "O242": [-1.79, -1.31, -3.15], "O176": [0.81, 0.68, 3.77], "O234": [-0.77, -3.57, -1.15], "O223": [-1.29, -0.84, 4.19], "In22": [-1.02, 3.8, 3.63], "O220": [-0.77, 5.23, 1.22], "In28": [-1.89, -2.86, 4.83], "O212": [-2.35, 5.16, 4.46]}}, "other_routes_in_r²SCAN": ["Its top lies 0.46 eV over the given one's."], "run_times": ["r²SCAN relaxation in our DFT code (245 atoms): 102 s on 16 vCPUs (AMD EPYC).", "r²SCAN single point with a search for lower states in our DFT code, 4 runs (245 to 246 atoms): 119 to 179 s each on 16 vCPUs (AMD EPYC).", "sketches of the reaction's routes from a model of springs: 5 s on 2 vCPUs (AMD EPYC).", "searches for saddles and their ends with a learned potential, and not DFT (246 atoms): 36 s on one shared H100.", "r²SCAN single point in our DFT code, 3 runs (246 atoms): 34 to 48 s each on 16 vCPUs (AMD EPYC).", "r²SCAN relaxation of a reaction's end in our DFT code, 4 runs (246 atoms): 87 to 116 s each on 16 vCPUs (AMD EPYC).", "r²SCAN elastic band in our DFT code, 2 runs (246 atoms): 468 to 905 s each on 16 vCPUs (AMD EPYC).", "HSE06 relaxation in our DFT code (245 atoms): 22 s on one H200.", "HSE06 single point with a search for lower states in our DFT code, 2 runs (245 to 246 atoms): 37 to 39 s each on one H200.", "HSE06 relaxation of a reaction's end in our DFT code (246 atoms): 18 s on one H200.", "HSE06 relaxation of a reaction's end in our DFT code (246 atoms): 19 s on one H100.", "HSE06 elastic band in our DFT code (246 atoms): 85 s on one H200.", "HSE06 single point with a search for lower states in our DFT code, 2 runs (246 atoms): 40 to 42 s each on one H100.", "HISS single point with a search for lower states in our DFT code, 3 runs (245 to 246 atoms): 54 to 61 s each on one H200.", "HISS single point with a search for lower states in our DFT code (246 atoms): 58 s on one H100.", "r²SCAN displacements of hydrogen in our DFT code, 3 runs (246 atoms): 137 to 171 s each on 16 vCPUs (AMD EPYC)."]}